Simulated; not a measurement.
{"material": "amorphous Ga₀.₇Ba₀.₃O₁.₃₅ on GaN", "family": "amorphous insulators on GaN and silicon carbide", "design": {"channel": "GaN", "host": "Ga", "guest": "Ba", "share": 0.3, "nitrogen": 0}, "what": "one cell of amorphous Ga₀.₇Ba₀.₃O₁.₃₅", "formula": "Ba14Ga34O65", "method": "Quenched from the melt with the learned potential PET-MAD, which also gave the vibrations, and relaxed with its cell in r²SCAN (our DFT code). The gap with vibrations is from one snapshot, so its difference from the gap at rest is noisy. A gap is at Γ. It passes over one filled level for every 20 anions, and up to as many empty ones that are spread over fewer than ten atoms. The optical permittivity is from r²SCAN in VASP.", "check_against_measurements": {"summary": "Barriers for holes were compared with 18 photoemission values from three groups, mostly of simple oxides on GaN. A change of insulator within one group's values was 0.63 eV off, against 1.03 eV for predicting no change, but among the metal oxides alone it was hardly better than predicting no change. Barriers for electrons failed the same check (1.6 eV off, no better than no change), and oxynitrides, the interface's own dipole and the other properties are unchecked.", "properties": {"barrier for holes": {"bar": "missed, with an error in a change of 0.63 eV, where 0.5 was allowed and predicting no change gives 1.03", "least_change_taken_as_resolved": "0.65 eV"}}, "failed": {"barrier for electrons": "an error in a change of 1.63 eV, against a bar of 0.50 and 1.60 for predicting no change"}}, "known_limit": "Against 12 measured cases on GaN and SiC, ten of this method's conduction edges were within about 0.8 eV, as often high as low. MgO's was about 3 eV too low, and that of an oxide of Al and Ti 1.5 eV too high. So a change in the barrier for electrons between insulators was no better than predicting none.", "caveats": ["By our own rule, a cell is partly crystallised if its cations' strongest Bragg peak is over half a perfect crystal's. Glassy ones have 0.15 to 0.4 of it, and some lie between.", "The hybrid's gaps of these glasses can miss those of real films by about 2 eV either way. Silica's is 9.9 eV against a measured 8.9 (Afanas'ev and Stesmans, 2000), and MgO's barriers on GaN are 2.3 eV for holes and 0.1 for electrons, against a measured 1.2 and 2.8 (Supardan and colleagues, 2019)."], "quench_ps": 14.4, "partly_crystallised": false, "density_g_cm3": 5.105, "optical_permittivity_zz": 3.317, "gap_ev": {"r2scan": 3.051, "hse06": 4.142, "dielectric_dependent_pbe0": 5.377, "dielectric_dependent_pbe0_with_vibrations": 5.163}, "cations": {"Ba": {"anions_around": 6.786, "median_bond_angstrom": 2.821}, "Ga": {"anions_around": 4.206, "median_bond_angstrom": 1.861}}, "largest_force_left_ev_angstrom": 0.053, "structure_from_learned_potential": {"lattice_angstrom": [[12.032, 0.0, 0.0], [0.0, 12.032, 0.0], [0.0, 0.0, 12.032]], "sites_fractional": [["O", 0.1733, 0.8753, 0.3365], ["O", 0.313, 0.4705, 0.2858], ["Ga", 0.4634, 0.7953, 0.5664], ["Ga", 0.5257, 0.5186, 0.0246], ["Ba", 0.1637, 0.7176, 0.5389], ["O", 0.1902, 0.4785, 0.5071], ["O", 0.2884, 0.2833, 0.6943], ["Ga", 0.2307, 0.8828, 0.0038], ["Ga", 0.3818, 0.311, 0.0505], ["O", 0.3191, 0.9784, 0.079], ["Ba", 0.9948, 0.0628, 0.4691], ["O", 0.3657, 0.7123, 0.6644], ["O", 0.2829, 0.2821, 0.9282], ["Ba", 0.3004, 0.2621, 0.3498], ["Ga", 0.5748, 0.2166, 0.9012], ["Ba", 0.4667, 0.1588, 0.6486], ["Ga", 0.5407, 0.4344, 0.504], ["O", 0.6528, 0.345, 0.5535], ["Ga", 0.4545, 0.4992, 0.2432], ["O", 0.4997, 0.3876, 0.1392], ["O", 0.5122, 0.7385, 0.4348], ["O", 0.1283, 0.4307, 0.0843], ["Ga", 0.1826, 0.5116, 0.3479], ["Ga", 0.2552, 0.9647, 0.5952], ["O", 0.2056, 0.7656, 0.1043], ["O", 0.3858, 0.0308, 0.3034], ["O", 0.744, 0.5843, 0.4751], ["Ba", 0.8987, 0.6191, 0.3134], ["O", 0.7276, 0.3534, 0.1977], ["O", 0.9756, 0.7766, 0.1882], ["O", 0.5828, 0.13, 0.4762], ["O", 0.7556, 0.6655, 0.7195], ["Ga", 0.7368, 0.8624, 0.3808], ["O", 0.7875, 0.1436, 0.6086], ["O", 0.6101, 0.0982, 0.8173], ["Ga", 0.1237, 0.7751, 0.2314], ["Ga", 0.7932, 0.6904, 0.5693], ["O", 0.8811, 0.3564, 0.969], ["O", 0.7289, 0.1374, 0.1778], ["O", 0.516, 0.186, 0.2434], ["O", 0.7639, 0.8328, 0.5282], ["O", 0.6765, 0.524, 0.0011], ["Ba", 0.9657, 0.4039, 0.5245], ["Ga", 0.1409, 0.3204, 0.9813], ["O", 0.6714, 0.2843, 0.9983], ["O", 0.8655, 0.9347, 0.3429], ["O", 0.4781, 0.1866, 0.0192], ["Ga", 0.776, 0.4194, 0.0613], ["Ga", 0.2398, 0.0087, 0.3521], ["Ga", 0.7108, 0.2152, 0.4995], ["Ga", 0.0058, 0.4076, 0.1714], ["O", 0.1075, 0.9322, 0.64], ["Ga", 0.6237, 0.6426, 0.3979], ["O", 0.1336, 0.9394, 0.9002], ["O", 0.1612, 0.7396, 0.7645], ["O", 0.0533, 0.4344, 0.3177], ["O", 0.2389, 0.0765, 0.4937], ["Ba", 0.2053, 0.5964, 0.9492], ["Ba", 0.8659, 0.1354, 0.9895], ["O", 0.3237, 0.4909, 0.7327], ["Ba", 0.1439, 0.1407, 0.7895], ["O", 0.707, 0.7317, 0.3014], ["O", 0.9896, 0.0209, 0.1337], ["Ga", 0.8186, 0.2411, 0.2536], ["O", 0.829, 0.2352, 0.4023], ["O", 0.8752, 0.3624, 0.7264], ["O", 0.626, 0.9547, 0.3194], ["O", 0.3081, 0.2201, 0.1493], ["O", 0.6736, 0.8207, 0.8906], ["Ga", 0.5323, 0.0751, 0.3474], ["O", 0.9259, 0.1037, 0.7943], ["Ga", 0.4406, 0.5873, 0.7134], ["Ga", 0.624, 0.7317, 0.7815], ["Ga", 0.2893, 0.4044, 0.5997], ["Ga", 0.0728, 0.8668, 0.7813], ["O", 0.3412, 0.8704, 0.5107], ["O", 0.9427, 0.5747, 0.8604], ["Ba", 0.7608, 0.9597, 0.7216], ["Ga", 0.3012, 0.8078, 0.7722], ["O", 0.5397, 0.5465, 0.6076], ["Ba", 0.8097, 0.7163, 0.013], ["O", 0.5051, 0.3136, 0.8013], ["Ba", 0.4268, 0.8138, 0.2306], ["O", 0.3325, 0.7924, 0.9184], ["O", 0.944, 0.6517, 0.5987], ["O", 0.3998, 0.4523, 0.9613], ["Ba", 0.4972, 0.9419, 0.9142], ["Ga", 0.6092, 0.2605, 0.1435], ["O", 0.0953, 0.3785, 0.8477], ["Ga", 0.8993, 0.2101, 0.6915], ["O", 0.561, 0.83, 0.679], ["O", 0.3282, 0.9582, 0.7314], ["Ga", 0.3579, 0.3612, 0.8186], ["O", 0.143, 0.1187, 0.2955], ["O", 0.0878, 0.1844, 0.016], ["Ga", 0.9177, 0.6724, 0.7503], ["O", 0.1315, 0.654, 0.3307], ["Ga", 0.673, 0.9932, 0.1721], ["O", 0.5508, 0.5076, 0.3638], ["O", 0.0228, 0.2238, 0.6019], ["O", 0.4775, 0.6112, 0.1405], ["Ga", 0.076, 0.1405, 0.1614], ["Ga", 0.4063, 0.0926, 0.1386], ["Ba", 0.679, 0.4462, 0.7573], ["O", 0.96, 0.257, 0.1919], ["O", 0.5324, 0.6171, 0.8312], ["O", 0.7814, 0.9085, 0.1117], ["Ga", 0.9503, 0.42, 0.8506], ["O", 0.8885, 0.5038, 0.1411], ["O", 0.4092, 0.3583, 0.5141], ["O", 0.5326, 0.9833, 0.1195], ["O", 0.9299, 0.8169, 0.7969], ["Ga", 0.9098, 0.9149, 0.1992]]}, "structure_after_r2scan": {"lattice_angstrom": [[11.903, 0.075, -0.143], [0.075, 12.052, 0.139], [-0.143, 0.139, 12.096]], "sites_fractional": [["O", 0.1716, 0.8748, 0.3377], ["O", 0.3125, 0.4727, 0.284], ["Ga", 0.4611, 0.7957, 0.5652], ["Ga", 0.5227, 0.5256, 0.0171], ["Ba", 0.1601, 0.7183, 0.5389], ["O", 0.1882, 0.4811, 0.5061], ["O", 0.2873, 0.2823, 0.6943], ["Ga", 0.2319, 0.8819, 0.0044], ["Ga", 0.382, 0.314, 0.0509], ["O", 0.3188, 0.9806, 0.0755], ["Ba", 0.9943, 0.0688, 0.4662], ["O", 0.3647, 0.715, 0.6658], ["O", 0.2847, 0.2803, 0.9285], ["Ba", 0.3029, 0.261, 0.3459], ["Ga", 0.5747, 0.2183, 0.9034], ["Ba", 0.4672, 0.1621, 0.6491], ["Ga", 0.5378, 0.436, 0.5035], ["O", 0.6524, 0.3449, 0.5534], ["Ga", 0.4539, 0.5008, 0.2382], ["O", 0.498, 0.3895, 0.1385], ["O", 0.5078, 0.7384, 0.4357], ["O", 0.1299, 0.4257, 0.084], ["Ga", 0.1827, 0.512, 0.3489], ["Ga", 0.2534, 0.9672, 0.5979], ["O", 0.2089, 0.7667, 0.1084], ["O", 0.3871, 0.0281, 0.3039], ["O", 0.7451, 0.5821, 0.4773], ["Ba", 0.8959, 0.6169, 0.3088], ["O", 0.7274, 0.3542, 0.1957], ["O", 0.9756, 0.7743, 0.1849], ["O", 0.5803, 0.1307, 0.4777], ["O", 0.7565, 0.6613, 0.7215], ["Ga", 0.7409, 0.86, 0.3825], ["O", 0.787, 0.1436, 0.6091], ["O", 0.6134, 0.0997, 0.8242], ["Ga", 0.125, 0.7759, 0.2327], ["Ga", 0.7936, 0.6861, 0.5718], ["O", 0.8796, 0.3591, 0.9666], ["O", 0.7308, 0.1379, 0.1762], ["O", 0.5178, 0.1858, 0.2447], ["O", 0.7663, 0.8297, 0.53], ["O", 0.6753, 0.5283, 0.9995], ["Ba", 0.9651, 0.407, 0.5261], ["Ga", 0.1423, 0.3167, 0.9827], ["O", 0.6718, 0.2891, 0.9975], ["O", 0.872, 0.9271, 0.3435], ["O", 0.4827, 0.1908, 0.0241], ["Ga", 0.7748, 0.42, 0.059], ["Ga", 0.2431, 0.0048, 0.3573], ["Ga", 0.7088, 0.2164, 0.4977], ["Ga", 0.0076, 0.4056, 0.1712], ["O", 0.1048, 0.9354, 0.6392], ["Ga", 0.6214, 0.6434, 0.4], ["O", 0.1298, 0.9365, 0.9008], ["O", 0.1617, 0.7409, 0.7652], ["O", 0.0539, 0.4332, 0.317], ["O", 0.2403, 0.0793, 0.4941], ["Ba", 0.2011, 0.5972, 0.9532], ["Ba", 0.8632, 0.1373, 0.9859], ["O", 0.3205, 0.4907, 0.7279], ["Ba", 0.146, 0.1397, 0.7933], ["O", 0.7028, 0.733, 0.3036], ["O", 0.988, 0.0202, 0.1343], ["Ga", 0.8199, 0.2406, 0.2522], ["O", 0.8267, 0.2335, 0.4011], ["O", 0.8763, 0.3626, 0.7258], ["O", 0.6312, 0.9577, 0.3224], ["O", 0.307, 0.2202, 0.1464], ["O", 0.6741, 0.8176, 0.8882], ["Ga", 0.533, 0.074, 0.3493], ["O", 0.9283, 0.103, 0.7957], ["Ga", 0.438, 0.5859, 0.7123], ["Ga", 0.6243, 0.7291, 0.7807], ["Ga", 0.2883, 0.4034, 0.5984], ["Ga", 0.0717, 0.8683, 0.7791], ["O", 0.3364, 0.8741, 0.5118], ["O", 0.9521, 0.5745, 0.8637], ["Ba", 0.7604, 0.9588, 0.7199], ["Ga", 0.3026, 0.8071, 0.7749], ["O", 0.5362, 0.5447, 0.6079], ["Ba", 0.8156, 0.7153, 0.0115], ["O", 0.5027, 0.3149, 0.8015], ["Ba", 0.4312, 0.8133, 0.2255], ["O", 0.3352, 0.7926, 0.9217], ["O", 0.9468, 0.6476, 0.6032], ["O", 0.3956, 0.4558, 0.9574], ["Ba", 0.5008, 0.9416, 0.9173], ["Ga", 0.608, 0.2608, 0.142], ["O", 0.0971, 0.3753, 0.8473], ["Ga", 0.8999, 0.21, 0.6915], ["O", 0.5631, 0.8292, 0.6755], ["O", 0.3278, 0.9585, 0.7344], ["Ga", 0.3537, 0.3621, 0.8182], ["O", 0.146, 0.1164, 0.2953], ["O", 0.0869, 0.1819, 0.0161], ["Ga", 0.9215, 0.6717, 0.7521], ["O", 0.129, 0.654, 0.3322], ["Ga", 0.6742, 0.9953, 0.1753], ["O", 0.5483, 0.5103, 0.3632], ["O", 0.0223, 0.2245, 0.6022], ["O", 0.4751, 0.6131, 0.1343], ["Ga", 0.077, 0.1372, 0.1612], ["Ga", 0.4056, 0.0926, 0.1386], ["Ba", 0.679, 0.4431, 0.7598], ["O", 0.9618, 0.2555, 0.1922], ["O", 0.5312, 0.6155, 0.8308], ["O", 0.7777, 0.9072, 0.1128], ["Ga", 0.952, 0.4202, 0.8501], ["O", 0.8892, 0.5039, 0.1379], ["O", 0.4075, 0.3574, 0.514], ["O", 0.5322, 0.9849, 0.1207], ["O", 0.9292, 0.8163, 0.794], ["Ga", 0.9099, 0.9128, 0.1987]]}, "run_times": ["r²SCAN and HSE06 on the channel's crystal in our DFT code (4 atoms): 11 s on 16 vCPUs (Intel Xeon).", "melt, quench and vibrations of the glass with PET-MAD, 6 runs (113 atoms): 2,467 to 2,678 s each on 4 vCPUs (AMD EPYC).", "r²SCAN relaxation of the glass in our DFT code, 6 runs (113 atoms): 236 to 598 s each on 16 vCPUs (AMD EPYC, Intel Xeon).", "levels of the glass in our DFT code, once with HSE06 and twice with dielectric-dependent PBE0, 6 runs (113 atoms): 511 to 1,018 s each on 16 vCPUs (AMD EPYC, Intel Xeon).", "melt and quench of the insulator on the channel with PET-MAD, 10 runs (297 atoms): 653 to 1,509 s each on 16 vCPUs (AMD EPYC).", "r²SCAN relaxation of the stack in our DFT code, 10 runs (387 atoms): 439 to 1,197 s each on 16 vCPUs (Intel Xeon)."]}